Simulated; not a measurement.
{"formula": "MoPd12Au3", "space_group": "P4/mmm", "property": "electric field gradients and quadrupole couplings", "method": {"name": "r²SCAN", "program": "dft", "known_error": "In our tests on 74 crystals, none a known magnet or with a U, 83 quadrupole couplings lay typically 10% from the measured ones, but small ones can be far off, and in four salts with nearly degenerate d orbitals Fe's Mössbauer splittings were mostly 1.6 to 3 times too large."}, "notes": ["Spin–orbit coupling is left out, which can move the gradients at and beside Au. In our tests it moved some heavy elements' by next to nothing, and Bi's in Bi₂Se₃ by over half.", "The gradients are those of the magnetic state, whose order, uneven filling of the orbitals or slight distortion can give a site a gradient or an asymmetry that the structure's symmetry forbids. An NQR line leaves out the hyperfine field of that order, which would split it."], "caution": "Some of these results are doubtful; see the notes after them.", "values": {"sites": null}, "structure": {"cell": {"a": 3.944, "c": 15.807}, "sites": [["Mo", "1a", 0, 0, 0], ["Pd", "1c", 0.5, 0.5, 0], ["Pd", "1d", 0.5, 0.5, 0.5], ["Pd", "2h", 0.5, 0.5, 0.2465], ["Pd", "4i", 0, 0.5, 0.1176], ["Pd", "4i", 0, 0.5, 0.3741], ["Au", "1b", 0, 0, 0.5], ["Au", "2g", 0, 0, 0.2479]], "relaxed_in": "r²SCAN", "starting_structure": "a calculated one from the Alexandria database"}, "ground_state": {"method": "r²SCAN", "program": "dft", "energy_above_hull_meV_per_atom": 21, "magnetic_order": "ferrimagnetic", "kind_of_order_is_decided_in_this_method": false}, "notes_on_the_results": {"notes": ["The gradients are for atoms at rest. Vzz is the tensor's principal value of largest size, in 10²¹ V/m², and η its asymmetry. C_Q is the size of eQVzz/h, for ¹⁹⁷Au, which has spin 3/2 and Q = +547 mb (Stone, IAEA, INDC(NDS)-0833, 2021). A site's number counts its element's sites in the structure's order. None is given as a value, since a gradient at Au didn't settle.", "The gradient at Au1 didn't settle, since its Vzz of about +0.15 changes by 0.06 on a coarser mesh of k-points.", "At Au2, Vzz = +3.32 along c and η = 0, so ¹⁹⁷Au has C_Q = 44.0 MHz and its NQR line at 22.0 MHz.", "By Löwdin's projections, Au2's d orbitals hold 9.72 electrons, and dxy + dx²−y² − (dxz + dyz)/2 − dz² is 0.00, with z along the axis of Vzz. These counts move charge from anions to cations, so they compare only between sites with like neighbours, and to about 0.03 electron. A positive imbalance makes Vzz more positive, but uneven p orbitals, which aren't counted, often outweigh it.", "Vzz at other sites: Mo +1.65, Pd1 −8.16, Pd2 +4.45, Pd3 +2.10, Pd4 −5.56, Pd5 +2.26.", "At another element's site that isn't called unsure, a coarser mesh of k-points may change the gradient by up to a quarter, or by 0.04 × 10²¹ V/m² where it is small.", "The remaining notes are on the crystal's structure and ground state.", "The magnetic order is undecided, since the lowest states are too close to rank with confidence. DFT often gives a metal weak moments that the real one lacks, so this one's may not be real."]}, "run_times": {"this_property": ["r²SCAN single point with electric field gradients, 2 runs (16 atoms, spin-polarised, 800 eV cutoff): 1.9 min (392 k-points) and 2.8 min (768 k-points) on 16 vCPUs (Intel Xeon).", "r²SCAN single point (16 atoms, 1,152 k-points, spin-polarised): 3.4 min on 16 vCPUs (Intel Xeon).", "Together these used 2.2 vCPU-hours."]}}